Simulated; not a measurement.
{"formula": "Ni3PdAl4", "space_group": "P4/mmm", "property": "electric field gradients and quadrupole couplings", "method": {"name": "r²SCAN", "program": "our DFT code", "known_error": "In our tests on 74 crystals, 83 quadrupole couplings of various elements lay typically 10% from the measured ones, and within 25% four times in five, though small ones can be far off."}, "notes": ["The gradients are for atoms at rest. Vzz is the tensor's principal value of largest size. A coupling is the size of eQVzz/h, for the isotope's tabulated quadrupole moment Q (Stone, IAEA, INDC(NDS)-0833, 2021). A site's number counts its element's sites in the structure's order.", "The gradient at Pd is what is left of large parts that cancel. In our repeats of gradients over 0.3 × 10²¹ V/m² that passed our other checks, our DFT code's and VASP's sizes differed by over a quarter at 3 of 36 sites of Pd and 12 of 55 of Pt."], "caution": "Some of these results are doubtful; see the notes after them.", "values": {"sites": {"Ni1": {"Vzz_1e21_V_per_m2": -0.21, "asymmetry": 0.0, "isotope": "61Ni", "quadrupole_coupling_size_MHz": 0.825, "highest_NQR_line_MHz": 0.412}, "Ni2": {"Vzz_1e21_V_per_m2": 0.09, "asymmetry": 0.0, "isotope": "61Ni", "quadrupole_coupling_size_MHz": 0.356, "highest_NQR_line_MHz": 0.178}, "Ni3": {"Vzz_1e21_V_per_m2": 0.35, "asymmetry": 0.0, "isotope": "61Ni", "quadrupole_coupling_size_MHz": 1.35, "highest_NQR_line_MHz": 0.677}, "Pd": {"Vzz_1e21_V_per_m2": 0.61, "asymmetry": 0.0, "isotope": "105Pd", "quadrupole_coupling_size_MHz": 9.69, "highest_NQR_line_MHz": 2.91}, "Al": {"Vzz_1e21_V_per_m2": -0.02}}}, "structure": {"cell": {"a": 4.11, "c": 5.872}, "sites": [["Ni", "1a", 0, 0, 0], ["Ni", "1b", 0, 0, 0.5], ["Ni", "1c", 0.5, 0.5, 0], ["Pd", "1d", 0.5, 0.5, 0.5], ["Al", "4i", 0, 0.5, 0.2392]], "relaxed_in": "r²SCAN", "starting_structure": "a calculated one from the Alexandria database"}, "ground_state": {"method": "r²SCAN", "program": "our DFT code", "energy_above_hull_meV_per_atom": 33, "magnetic_order": "none"}, "notes_on_the_results": {"notes": ["By Löwdin's projections, Al's p orbital along the axis of Vzz holds 0.80 electrons, and the two across it 0.81 each on average. These counts move charge from anions to cations, so they compare only between sites with like neighbours, and to about 0.03 electron. In our tests an imbalance of under 0.2 electron followed the gradient poorly.", "The gradient at Ni1, Ni2 and Ni3 is less sure than the known error says. In our repeats of gradients over 0.3 × 10²¹ V/m² that passed our other checks, our DFT code's and VASP's sizes differed by over a quarter at 17 of 48 sites of Ni and 12 of 44 of Ir, against 4% of all others.", "At Ni1, Ni2, Ni3 and Pd, a coarser mesh of k-points may change the gradient by up to a quarter, or by 0.04 × 10²¹ V/m² where it is small.", "At Al the asymmetry comes out as 0.73, with Vzz at right angles to c, and 27Al's coupling and highest NQR line as 0.056 and 0.015 MHz. Only Vzz is given as a value, and it shows only that the gradient is near zero, since in a metal so small a one may be mostly the k-mesh's noise."]}, "run_times": {"this_property": ["Our DFT code, r²SCAN single point with electric field gradients (8 atoms, 3,920 k-points): 13 s on 16 vCPUs (AMD EPYC).", "Our DFT code, r²SCAN single point with electric field gradients (8 atoms, 1,792 k-points): 21 s on 4 vCPUs (AMD EPYC).", "Our DFT code, r²SCAN single point (8 atoms, 864 k-points): 16 s on 4 vCPUs (AMD EPYC).", "Together these used 5.9 vCPU-minutes."]}}